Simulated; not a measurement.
{"formula": "CoTiO3", "space_group": "R-3", "property": "a calculation that gave no result", "of": "the optical frequencies, with the atoms that move in each", "method": {"name": "lattice dynamics at Γ, starting from the crystal as relaxed in revTPSS", "program": "VASP 6.6.1", "in_general": "The harmonic frequencies at the zone centre of the primitive cell are calculated in the ground state's own method and magnetic order, for a metal or an insulator. They leave out the longitudinal shift, anharmonicity and the rest of the zone, so they can't show that a crystal is stable. Against 15 or more crystals' measurements, r²SCAN's and HSE06's highest frequency was typically 2 or 3% off, more if soft. Our DFT code gives the force constants, or VASP the forces on displaced atoms, from which our own scripts take them. The scripts impose the crystal's symmetry and the acoustic sum rule, and find the modes."}, "notes": ["Its times may leave out other runs that it had begun."], "structure": {"cell": {"a": 5.065, "c": 13.81}, "sites": [["Co", "6c", 0, 0, 0.1448], ["Ti", "6c", 0, 0, 0.3549], ["O", "18f", 0.0198, 0.3697, 0.9198]], "relaxed_in": "revTPSS", "starting_structure": "a measured one from the Crystallography Open Database"}, "notes_on_the_results": {"notes": ["It was stopped before it finished."]}, "run_times": {"this_calculation": ["VASP, revTPSS forces in one displaced cell for Γ phonons, unfinished (20 atoms, 108 k-points, spin-polarised): 4.0 h on 16 vCPUs (AMD EPYC)."]}}